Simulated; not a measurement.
{"series": "The ions of IrX3, in the gas", "what_changes": "the ligand X", "about": "These values are gathered from the members' own records, and the series may have further members that aren't given here. A pair of members is compared in the methods that have both. The methods disagree on it if two put it in opposite orders, each by more than any stated margin, and it's otherwise too close to tell if one is within that margin. Signs are counted likewise. A percentage is null where the mean size is within the margin. Agreement between methods doesn't show that they're right.", "quantities": [{"quantity": "the vertical ionisation energy, in eV", "methods_and_checks": ["Single points in PySCF, in a triple-zeta basis with diffuse functions (quadruple zeta for CCSD(T)), on ωB97X-D3(BJ) structures, with a shared spin–orbit shift and, unless the value is vertical, zero-point energy. A member may never have been made. The check that follows covers only the members that are marked as within it. On 24 measured vertical ionisation energies of transition metals' compounds (d⁰ and d¹⁰ halides and oxides, metallocenes and two carbonyls), ωB97M-V is off by a mean of 0.22 eV (2.3%), which passes the limit of 5% that was set beforehand, as do its trends."], "members": [{"member": "IrH3 (X = H)", "note": "The spin–orbit shift, which is only rough for a transition metal's ions, is 0.41 eV for this value.", "ωB97M-V": 8.89, "PBE0-D3(BJ)": 8.93, "r²SCAN-D4": 8.95, "B2GP-PLYP-D3(BJ)": 9.0, "CCSD(T)": 9.03}, {"member": "IrMe3 (X = Me)", "ωB97M-V": 7.53, "PBE0-D3(BJ)": 7.45, "r²SCAN-D4": 7.4, "B2GP-PLYP-D3(BJ)": 7.57, "CCSD(T)": 7.64}, {"member": "IrF3 (X = F)", "note": "In B2GP-PLYP-D3(BJ), IrF3⁺ at the neutral's structure slid away from the electronic state that it started in.", "ωB97M-V": 11.21, "PBE0-D3(BJ)": 11.05, "r²SCAN-D4": 10.76, "B2GP-PLYP-D3(BJ)": 11.14, "CCSD(T)": 11.19}, {"member": "IrCl3 (X = Cl)", "ωB97M-V": 9.9, "PBE0-D3(BJ)": 9.67, "r²SCAN-D4": 9.42, "B2GP-PLYP-D3(BJ)": 9.62, "CCSD(T)": 9.77}, {"member": "IrBr3 (X = Br)", "ωB97M-V": 9.36, "PBE0-D3(BJ)": 9.08, "r²SCAN-D4": 8.86, "B2GP-PLYP-D3(BJ)": 8.98, "CCSD(T)": 9.18}, {"member": "IrI3 (X = I)", "note": "The methods disagree on the spin of IrI3: the triplet is lower in PBE0-D3(BJ) and r²SCAN-D4, by up to 0.19 eV. The relaxed IrI3 is taken as the singlet in every method. The methods disagree on the spin of IrI3: the quintet is lower in r²SCAN-D4, by up to 0.07 eV. The relaxed IrI3 is taken as the singlet in every method. Its own record has more doubts.", "ωB97M-V": 8.4, "PBE0-D3(BJ)": 8.12, "r²SCAN-D4": 7.93, "B2GP-PLYP-D3(BJ)": 8.0, "CCSD(T)": 8.16}, {"member": "Ir(NH2)3 (X = NH2, amido)", "ωB97M-V": 7.64, "PBE0-D3(BJ)": 7.53, "r²SCAN-D4": 7.45, "B2GP-PLYP-D3(BJ)": 7.65, "CCSD(T)": 7.72}, {"member": "Ir(NMe2)3 (X = NMe2, dimethylamido)", "ωB97M-V": 6.74, "PBE0-D3(BJ)": 6.57, "r²SCAN-D4": 6.49, "B2GP-PLYP-D3(BJ)": 6.66}, {"member": "Ir(OH)3 (X = OH, hydroxo)", "ωB97M-V": 8.92, "PBE0-D3(BJ)": 8.8, "r²SCAN-D4": 8.67, "B2GP-PLYP-D3(BJ)": 8.87, "CCSD(T)": 8.96}, {"member": "Ir(OMe)3 (X = OMe, methoxo)", "ωB97M-V": 8.08, "PBE0-D3(BJ)": 7.88, "r²SCAN-D4": 7.72, "B2GP-PLYP-D3(BJ)": 7.94, "CCSD(T)": 8.09}, {"member": "Ir(O2CH)3 (X = O2CH, formato)", "ωB97M-V": 8.99, "PBE0-D3(BJ)": 8.74, "r²SCAN-D4": 8.48, "B2GP-PLYP-D3(BJ)": 8.83}, {"member": "Ir(OAc)3 (X = OAc, acetato)", "ωB97M-V": 8.21, "PBE0-D3(BJ)": 7.93, "r²SCAN-D4": 7.66, "B2GP-PLYP-D3(BJ)": 8.05}, {"member": "Ir(acac)3 (X = acac, acetylacetonato)", "ωB97M-V": 6.98, "PBE0-D3(BJ)": 6.68, "r²SCAN-D4": 6.44, "B2GP-PLYP-D3(BJ)": 6.86}], "agreement": {"margin": 0.05, "all methods": {"on_each_member's_sign": {"agree": 13, "disagree": 0}, "on_each_pair's_order": {"agree": 70, "disagree": 4, "too_close_to_tell": 4}}, "PBE0-D3(BJ) against ωB97M-V": {"on_each_member's_sign": {"agree": 13, "disagree": 0}, "on_each_pair's_order": {"agree": 74, "disagree": 2, "too_close_to_tell": 2}, "mean_difference": -0.186, "mean_absolute_difference_as_percent_of_the_mean_size": 2.3, "mean_absolute_difference_in_changes_between_members_as_percent_of_their_mean_size": 8.1}, "r²SCAN-D4 against ωB97M-V": {"on_each_member's_sign": {"agree": 13, "disagree": 0}, "on_each_pair's_order": {"agree": 71, "disagree": 4, "too_close_to_tell": 3}, "mean_difference": -0.355, "mean_absolute_difference_as_percent_of_the_mean_size": 4.3, "mean_absolute_difference_in_changes_between_members_as_percent_of_their_mean_size": 15.1}, "B2GP-PLYP-D3(BJ) against ωB97M-V": {"on_each_member's_sign": {"agree": 13, "disagree": 0}, "on_each_pair's_order": {"agree": 73, "disagree": 1, "too_close_to_tell": 4}, "mean_difference": -0.129, "mean_absolute_difference_as_percent_of_the_mean_size": 1.8, "mean_absolute_difference_in_changes_between_members_as_percent_of_their_mean_size": 12.5}, "CCSD(T) against ωB97M-V": {"on_each_member's_sign": {"agree": 9, "disagree": 0}, "on_each_pair's_order": {"agree": 35, "disagree": 0, "too_close_to_tell": 1}, "mean_difference": -0.0211, "mean_absolute_difference_as_percent_of_the_mean_size": 1.2, "mean_absolute_difference_in_changes_between_members_as_percent_of_their_mean_size": 11.7}}}, {"quantity": "the adiabatic ionisation energy, in eV", "methods_and_checks": ["Single points in PySCF, in a triple-zeta basis with diffuse functions (quadruple zeta for CCSD(T)), on ωB97X-D3(BJ) structures, with a shared spin–orbit shift and, unless the value is vertical, zero-point energy. A member may never have been made. Each ion has the lowest form that any start reached. Other isomers weren't searched for, and may lie lower. The check that follows covers only the members that are marked as within it. On 23 measured adiabatic ionisation energies of transition metals' compounds (small oxides, carbonyls, Cp compounds and three monofluorides), ωB97M-V is off by a mean of 0.22 eV (2.9%), which passes the limit of 5% that was set beforehand, as do its trends."], "members": [{"member": "IrH3 (X = H)", "ωB97M-V": 8.84, "PBE0-D3(BJ)": 8.86, "r²SCAN-D4": 8.9, "B2GP-PLYP-D3(BJ)": 8.92, "CCSD(T)": 8.94}, {"member": "IrMe3 (X = Me)", "ωB97M-V": 7.51, "PBE0-D3(BJ)": 7.41, "r²SCAN-D4": 7.35, "B2GP-PLYP-D3(BJ)": 7.53, "CCSD(T)": 7.6}, {"member": "IrF3 (X = F)", "note": "The methods disagree on the spin of IrF3⁺: the quartet is lower in PBE0-D3(BJ) and r²SCAN-D4, by up to 0.18 eV. The relaxed IrF3⁺ is taken as the doublet in every method.", "ωB97M-V": 10.84, "PBE0-D3(BJ)": 10.74, "r²SCAN-D4": 10.63, "B2GP-PLYP-D3(BJ)": 10.74, "CCSD(T)": 10.83}, {"member": "IrCl3 (X = Cl)", "note": "The quartet of IrCl3⁺ lies too close to its doublet to be sure of its spin.", "ωB97M-V": 9.59, "PBE0-D3(BJ)": 9.38, "r²SCAN-D4": 9.19, "B2GP-PLYP-D3(BJ)": 9.26, "CCSD(T)": 9.43}, {"member": "IrBr3 (X = Br)", "note": "The methods disagree on the spin of IrBr3⁺: the doublet is lower in B2GP-PLYP-D3(BJ), by up to 0.03 eV. The relaxed IrBr3⁺ is taken as the quartet in every method.", "ωB97M-V": 9.28, "PBE0-D3(BJ)": 9.0, "r²SCAN-D4": 8.81, "B2GP-PLYP-D3(BJ)": 8.9, "CCSD(T)": 9.14}, {"member": "IrI3 (X = I)", "note": "The methods disagree on the spin of IrI3: the triplet is lower in PBE0-D3(BJ) and r²SCAN-D4, by up to 0.19 eV. The relaxed IrI3 is taken as the singlet in every method. The methods disagree on the spin of IrI3: the quintet is lower in r²SCAN-D4, by up to 0.07 eV. The relaxed IrI3 is taken as the singlet in every method. Its own record has more doubts.", "ωB97M-V": 8.38, "PBE0-D3(BJ)": 7.96, "r²SCAN-D4": 7.69, "B2GP-PLYP-D3(BJ)": 7.95, "CCSD(T)": 8.1}, {"member": "Ir(NH2)3 (X = NH2, amido)", "ωB97M-V": 7.66, "PBE0-D3(BJ)": 7.55, "r²SCAN-D4": 7.48, "B2GP-PLYP-D3(BJ)": 7.68, "CCSD(T)": 7.75}, {"member": "Ir(NMe2)3 (X = NMe2, dimethylamido)", "ωB97M-V": 6.72, "PBE0-D3(BJ)": 6.57, "r²SCAN-D4": 6.49, "B2GP-PLYP-D3(BJ)": 6.65}, {"member": "Ir(OH)3 (X = OH, hydroxo)", "ωB97M-V": 8.71, "PBE0-D3(BJ)": 8.6, "r²SCAN-D4": 8.42, "B2GP-PLYP-D3(BJ)": 8.72, "CCSD(T)": 8.8}, {"member": "Ir(OMe)3 (X = OMe, methoxo)", "ωB97M-V": 7.79, "PBE0-D3(BJ)": 7.62, "r²SCAN-D4": 7.43, "B2GP-PLYP-D3(BJ)": 7.66, "CCSD(T)": 7.82}, {"member": "Ir(O2CH)3 (X = O2CH, formato)", "ωB97M-V": 8.84, "PBE0-D3(BJ)": 8.59, "r²SCAN-D4": 8.39, "B2GP-PLYP-D3(BJ)": 8.71}, {"member": "Ir(OAc)3 (X = OAc, acetato)", "ωB97M-V": 8.01, "PBE0-D3(BJ)": 7.73, "r²SCAN-D4": 7.52, "B2GP-PLYP-D3(BJ)": 7.89}, {"member": "Ir(acac)3 (X = acac, acetylacetonato)", "ωB97M-V": 6.79, "PBE0-D3(BJ)": 6.51, "r²SCAN-D4": 6.32, "B2GP-PLYP-D3(BJ)": 6.63}], "agreement": {"margin": 0.05, "all methods": {"on_each_member's_sign": {"agree": 13, "disagree": 0}, "on_each_pair's_order": {"agree": 72, "disagree": 2, "too_close_to_tell": 4}}, "PBE0-D3(BJ) against ωB97M-V": {"on_each_member's_sign": {"agree": 13, "disagree": 0}, "on_each_pair's_order": {"agree": 75, "disagree": 1, "too_close_to_tell": 2}, "mean_difference": -0.188, "mean_absolute_difference_as_percent_of_the_mean_size": 2.3, "mean_absolute_difference_in_changes_between_members_as_percent_of_their_mean_size": 9.8}, "r²SCAN-D4 against ωB97M-V": {"on_each_member's_sign": {"agree": 13, "disagree": 0}, "on_each_pair's_order": {"agree": 72, "disagree": 2, "too_close_to_tell": 4}, "mean_difference": -0.334, "mean_absolute_difference_as_percent_of_the_mean_size": 4.1, "mean_absolute_difference_in_changes_between_members_as_percent_of_their_mean_size": 16.6}, "B2GP-PLYP-D3(BJ) against ωB97M-V": {"on_each_member's_sign": {"agree": 13, "disagree": 0}, "on_each_pair's_order": {"agree": 73, "disagree": 0, "too_close_to_tell": 5}, "mean_difference": -0.132, "mean_absolute_difference_as_percent_of_the_mean_size": 1.8, "mean_absolute_difference_in_changes_between_members_as_percent_of_their_mean_size": 13.7}, "CCSD(T) against ωB97M-V": {"on_each_member's_sign": {"agree": 9, "disagree": 0}, "on_each_pair's_order": {"agree": 36, "disagree": 0}, "mean_difference": -0.0211, "mean_absolute_difference_as_percent_of_the_mean_size": 1.3, "mean_absolute_difference_in_changes_between_members_as_percent_of_their_mean_size": 12.5}}}, {"quantity": "the adiabatic electron affinity, in eV", "methods_and_checks": ["Single points in PySCF, in a triple-zeta basis with diffuse functions (quadruple zeta for CCSD(T)), on ωB97X-D3(BJ) structures, with a shared spin–orbit shift and, unless the value is vertical, zero-point energy. A member may never have been made. Each ion has the lowest form that any start reached. Other isomers weren't searched for, and may lie lower. The check that follows covers only the members that are marked as within it. On 36 measured adiabatic electron affinities of transition metals' compounds (mostly oxides and carbonyls, with only two halides), ωB97M-V is off by a mean of 0.20 eV (9.8%), which passes the limit of 12% that was set beforehand, as do its trends."], "members": [{"member": "IrH3 (X = H)", "ωB97M-V": 0.96, "PBE0-D3(BJ)": 0.85, "r²SCAN-D4": 0.84, "B2GP-PLYP-D3(BJ)": 0.83, "CCSD(T)": 0.84}, {"member": "IrMe3 (X = Me)", "ωB97M-V": 0.59, "PBE0-D3(BJ)": 0.43, "r²SCAN-D4": 0.4, "B2GP-PLYP-D3(BJ)": 0.41, "CCSD(T)": 0.57}, {"member": "IrF3 (X = F)", "note": "The doublet of IrF3⁻ lies too close to its quartet to be sure of its spin.", "ωB97M-V": 2.95, "PBE0-D3(BJ)": 2.83, "r²SCAN-D4": 2.77, "B2GP-PLYP-D3(BJ)": 2.95, "CCSD(T)": 3.01}, {"member": "IrCl3 (X = Cl)", "note": "The quartet of IrCl3⁻ lies too close to its doublet to be sure of its spin.", "ωB97M-V": 3.55, "PBE0-D3(BJ)": 3.27, "r²SCAN-D4": 3.1, "B2GP-PLYP-D3(BJ)": 3.36, "CCSD(T)": 3.46}, {"member": "IrBr3 (X = Br)", "note": "The quartet of IrBr3⁻ lies too close to its doublet to be sure of its spin.", "ωB97M-V": 3.56, "PBE0-D3(BJ)": 3.26, "r²SCAN-D4": 3.08, "B2GP-PLYP-D3(BJ)": 3.3, "CCSD(T)": 3.44}, {"member": "IrI3 (X = I)", "note": "The methods disagree on the spin of IrI3: the triplet is lower in PBE0-D3(BJ) and r²SCAN-D4, by up to 0.19 eV. The relaxed IrI3 is taken as the singlet in every method. The methods disagree on the spin of IrI3: the quintet is lower in r²SCAN-D4, by up to 0.07 eV. The relaxed IrI3 is taken as the singlet in every method. Its own record has more doubts.", "ωB97M-V": 3.81, "PBE0-D3(BJ)": 3.57, "r²SCAN-D4": 3.47, "B2GP-PLYP-D3(BJ)": 3.35, "CCSD(T)": 3.61}, {"member": "Ir(NH2)3 (X = NH2, amido)", "ωB97M-V": 0.0, "PBE0-D3(BJ)": -0.12, "r²SCAN-D4": -0.11, "B2GP-PLYP-D3(BJ)": -0.09, "CCSD(T)": 0.05}, {"member": "Ir(NMe2)3 (X = NMe2, dimethylamido)", "ωB97M-V": 0.06, "PBE0-D3(BJ)": -0.09, "r²SCAN-D4": -0.09, "B2GP-PLYP-D3(BJ)": -0.22}, {"member": "Ir(OH)3 (X = OH, hydroxo)", "ωB97M-V": 1.43, "PBE0-D3(BJ)": 1.2, "r²SCAN-D4": 1.1, "B2GP-PLYP-D3(BJ)": 1.2, "CCSD(T)": 1.34}, {"member": "Ir(OMe)3 (X = OMe, methoxo)", "ωB97M-V": 1.35, "PBE0-D3(BJ)": 1.12, "r²SCAN-D4": 0.99, "B2GP-PLYP-D3(BJ)": 1.01, "CCSD(T)": 1.18}, {"member": "Ir(O2CH)3 (X = O2CH, formato)", "ωB97M-V": 1.89, "PBE0-D3(BJ)": 1.81, "r²SCAN-D4": 1.72, "B2GP-PLYP-D3(BJ)": 1.87}, {"member": "Ir(OAc)3 (X = OAc, acetato)", "ωB97M-V": 1.35, "PBE0-D3(BJ)": 1.25, "r²SCAN-D4": 1.16, "B2GP-PLYP-D3(BJ)": 1.32}, {"member": "Ir(acac)3 (X = acac, acetylacetonato)", "note": "In ωB97M-V the anion lies above the neutral and a free electron, so it's at best metastable.", "ωB97M-V": -0.08, "PBE0-D3(BJ)": -0.01, "r²SCAN-D4": 0.15, "B2GP-PLYP-D3(BJ)": -0.15}], "agreement": {"margin": 0.05, "all methods": {"on_each_member's_sign": {"agree": 10, "disagree": 2, "too_close_to_tell": 1}, "on_each_pair's_order": {"agree": 70, "disagree": 4, "too_close_to_tell": 4}}, "PBE0-D3(BJ) against ωB97M-V": {"on_each_member's_sign": {"agree": 10, "disagree": 1, "too_close_to_tell": 2}, "on_each_pair's_order": {"agree": 72, "disagree": 2, "too_close_to_tell": 4}, "mean_difference": -0.158, "mean_absolute_difference_as_percent_of_the_mean_size": 10.1, "mean_absolute_difference_in_changes_between_members_as_percent_of_their_mean_size": 6.9}, "r²SCAN-D4 against ωB97M-V": {"on_each_member's_sign": {"agree": 10, "disagree": 2, "too_close_to_tell": 1}, "on_each_pair's_order": {"agree": 72, "disagree": 3, "too_close_to_tell": 3}, "mean_difference": -0.218, "mean_absolute_difference_as_percent_of_the_mean_size": 15.3, "mean_absolute_difference_in_changes_between_members_as_percent_of_their_mean_size": 12.2}, "B2GP-PLYP-D3(BJ) against ωB97M-V": {"on_each_member's_sign": {"agree": 11, "disagree": 1, "too_close_to_tell": 1}, "on_each_pair's_order": {"agree": 71, "disagree": 3, "too_close_to_tell": 4}, "mean_difference": -0.175, "mean_absolute_difference_as_percent_of_the_mean_size": 10.6, "mean_absolute_difference_in_changes_between_members_as_percent_of_their_mean_size": 9.8}, "CCSD(T) against ωB97M-V": {"on_each_member's_sign": {"agree": 8, "disagree": 0, "too_close_to_tell": 1}, "on_each_pair's_order": {"agree": 35, "disagree": 0, "too_close_to_tell": 1}, "mean_difference": -0.0778, "mean_absolute_difference_as_percent_of_the_mean_size": 5.1, "mean_absolute_difference_in_changes_between_members_as_percent_of_their_mean_size": 6.2}}}, {"quantity": "the peak of the total cross section for ionisation by electrons, in Å²", "methods_and_checks": ["The binary-encounter-Bethe (BEB) model, on PySCF's Hartree–Fock orbitals with its threshold moved to DFT's ionisation energy, or on G₀W₀'s levels from ωB97X-D3(BJ). Both have core potentials beyond Ne. On 1 measured peak cross section of a transition metal's compound, BEB on Hartree–Fock's levels is off by 0.30 Å² (2.0%), but that is too few to judge."], "members": [{"member": "IrH3 (X = H)", "BEB on Hartree–Fock's levels": 9.14, "BEB on G₀W₀'s levels": 9.22}, {"member": "IrMe3 (X = Me)", "BEB on Hartree–Fock's levels": 16.1, "BEB on G₀W₀'s levels": 18.7}, {"member": "IrF3 (X = F)", "BEB on Hartree–Fock's levels": 7.19, "BEB on G₀W₀'s levels": 9.1}, {"member": "IrCl3 (X = Cl)", "BEB on Hartree–Fock's levels": 13.4, "BEB on G₀W₀'s levels": 16.2}, {"member": "IrBr3 (X = Br)", "BEB on Hartree–Fock's levels": 15.9, "BEB on G₀W₀'s levels": 19.1}, {"member": "IrI3 (X = I)", "note": "The methods disagree on the spin of IrI3: the triplet is lower in PBE0-D3(BJ) and r²SCAN-D4, by up to 0.19 eV. The relaxed IrI3 is taken as the singlet in every method. The methods disagree on the spin of IrI3: the quintet is lower in r²SCAN-D4, by up to 0.07 eV. The relaxed IrI3 is taken as the singlet in every method.", "BEB on Hartree–Fock's levels": 21.0, "BEB on G₀W₀'s levels": 23.6}, {"member": "Ir(NH2)3 (X = NH2, amido)", "BEB on Hartree–Fock's levels": 14.3, "BEB on G₀W₀'s levels": 17.4}, {"member": "Ir(NMe2)3 (X = NMe2, dimethylamido)", "BEB on Hartree–Fock's levels": 30.1, "BEB on G₀W₀'s levels": 36.1}, {"member": "Ir(OH)3 (X = OH, hydroxo)", "BEB on Hartree–Fock's levels": 10.6, "BEB on G₀W₀'s levels": 13.0}, {"member": "Ir(OMe)3 (X = OMe, methoxo)", "BEB on Hartree–Fock's levels": 18.1, "BEB on G₀W₀'s levels": 22.0}, {"member": "Ir(O2CH)3 (X = O2CH, formato)", "BEB on Hartree–Fock's levels": 17.8, "BEB on G₀W₀'s levels": 21.8}, {"member": "Ir(OAc)3 (X = OAc, acetato)", "BEB on Hartree–Fock's levels": 25.3, "BEB on G₀W₀'s levels": 30.9}, {"member": "Ir(acac)3 (X = acac, acetylacetonato)", "BEB on Hartree–Fock's levels": 48.3, "BEB on G₀W₀'s levels": 57.7}], "agreement": {"BEB on G₀W₀'s levels against BEB on Hartree–Fock's levels": {"on_each_member's_sign": {"agree": 13, "disagree": 0}, "on_each_pair's_order": {"agree": 77, "disagree": 1}, "mean_difference": 3.66, "mean_absolute_difference_as_percent_of_the_mean_size": 19.2, "mean_absolute_difference_in_changes_between_members_as_percent_of_their_mean_size": 21.8}}}, {"quantity": "the mean static electronic polarisability, in Å³", "methods_and_checks": ["ωB97M-V without its VV10 term, in PySCF, with all electrons in x2c-TZVPPall and diffuse functions. The polarisability is the electronic part alone, from the dipole in small static fields. The check that follows covers only the members that are marked as within it. On 16 measured polarisabilities (of hydrides, halides, three metallocenes and OsO4), ωB97M-V is off by a mean of 0.31 Å³ (3.6%), which passes the limit of 6% that was set beforehand, as do its trends."], "members": [{"member": "IrH3 (X = H)", "ωB97M-V": 5.72}, {"member": "IrMe3 (X = Me)", "ωB97M-V": 12.7}, {"member": "IrF3 (X = F)", "ωB97M-V": 5.58}, {"member": "IrCl3 (X = Cl)", "ωB97M-V": 12.9}, {"member": "IrBr3 (X = Br)", "ωB97M-V": 16.9}, {"member": "IrI3 (X = I)", "note": "The methods disagree on the spin of IrI3: the triplet is lower in PBE0-D3(BJ) and r²SCAN-D4, by up to 0.19 eV. The relaxed IrI3 is taken as the singlet in every method. The methods disagree on the spin of IrI3: the quintet is lower in r²SCAN-D4, by up to 0.07 eV. The relaxed IrI3 is taken as the singlet in every method.", "ωB97M-V": 22.5}, {"member": "Ir(NH2)3 (X = NH2, amido)", "ωB97M-V": 10.7}, {"member": "Ir(NMe2)3 (X = NMe2, dimethylamido)", "ωB97M-V": 23.4}, {"member": "Ir(OH)3 (X = OH, hydroxo)", "ωB97M-V": 7.93}, {"member": "Ir(OMe)3 (X = OMe, methoxo)", "ωB97M-V": 14.1}, {"member": "Ir(O2CH)3 (X = O2CH, formato)", "ωB97M-V": 12.8}, {"member": "Ir(OAc)3 (X = OAc, acetato)", "ωB97M-V": 18.9}, {"member": "Ir(acac)3 (X = acac, acetylacetonato)", "ωB97M-V": 37.6}]}]}